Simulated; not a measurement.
{"formula": "Ga2O3", "space_group": "C2/m", "property": "a first look at the mean thermal expansion and, from orthorhombic up, each axis's", "method": {"name": "quasi-harmonic phonons in a learned potential, starting from the crystal as relaxed in r²SCAN", "program": "the learned potential PET-OMAD", "settings": {"potential": "PET-OMAD"}, "run_in": "PET-OMAD", "by_quantity": ["bulk modulus: PET-OMAD, Reuss's bound at 300 K, on a structure that the potential relaxed and DFT didn't", "Grüneisen parameter: PET-OMAD, quasi-harmonic to first order, on a structure that the potential relaxed and DFT didn't, at 300 K", "heat capacity: PET-OMAD, quasi-harmonic to first order, at constant pressure, on a structure that the potential relaxed and DFT didn't, at 300 K", "linear thermal expansion: PET-OMAD, quasi-harmonic to first order, on a structure that the potential relaxed and DFT didn't, at 300 K; a mean over directions", "mean linear thermal expansion: PET-OMAD, quasi-harmonic to first order, on a structure that the potential relaxed and DFT didn't; a mean over directions"], "in_general": "The potential, not DFT, relaxes the crystal, whose phonons are calculated with it pulled and pushed. Grüneisen's relation gives the expansion, at the volume of 0 K. A potential's phonons can change erratically with strain. Which axis expands most is often wrong. The potential gives the forces and stresses. Our own scripts relax the crystal and take its compliance and force constants by finite differences, phonopy interpolates those, and the scripts sum over the modes.", "caveats": ["This first-order formula was chosen here over the full quasi-harmonic one because it matched measured expansions better, and this crystal may have been among those compared."]}, "structure": {"cell": {"a": 12.257, "b": 3.039, "c": 5.808, "beta": 103.8}, "sites": [["Ga", "4i", 0.0905, 0, 0.2948], ["Ga", "4i", 0.3413, 0, 0.1855], ["O", "4i", 0.1642, 0, 0.6091], ["O", "4i", 0.1733, 0, 0.0635], ["O", "4i", 0.4963, 0, 0.7562]], "relaxed_in": "r²SCAN", "starting_structure": "a measured one from the Crystallography Open Database"}, "values": {"mean_linear_thermal_expansion_at_300_K_by_a_learned_potential_in_10⁻⁶/K": 5.7, "mean_linear_thermal_expansion_from_300_to_1000_K_by_a_learned_potential_in_10⁻⁶/K": 7.3, "mean_Grüneisen_parameter_at_300_K_by_a_learned_potential": 0.92, "thermal_pressure_coefficient_at_300_K_by_a_learned_potential_in_MPa/K": 2.7, "Reuss_bulk_modulus_at_300_K_by_a_learned_potential_in_GPa": "157.6 (and 163.6 at 0 K without vibrations)", "heat_capacity_at_constant_pressure_at_300_K_by_a_learned_potential_in_J/(K·mol_of_atoms)": 18.9, "thermal_expansion_along_a_at_300_K_by_a_learned_potential_in_10⁻⁶/K": null, "thermal_expansion_along_b_at_300_K_by_a_learned_potential_in_10⁻⁶/K": null, "thermal_expansion_along_c_at_300_K_by_a_learned_potential_in_10⁻⁶/K": null}, "notes_on_the_results": {"notes": ["Thermal expansion, quasi-harmonic to first order, in the learned potential PET-OMAD, which learned PBEsol. The potential itself relaxed the crystal, to 10.58 Å³ per atom, and every value here is for that structure, which DFT didn't relax. The phonons are on a dense mesh, with the crystal pulled and pushed a little. This tool gives the axes only where the symmetry is clearly orthorhombic or higher. It leaves out electrons, spins, defects, melting and other changes of phase, and any anharmonicity beyond the modes' shift with strain.", "At 300 K the mean linear coefficient is 5.7 × 10⁻⁶/K. The mean coefficient is 1.4 at 100 K, 4.0 at 200 K, 6.6 at 400 K, 7.1 at 500 K, 7.6 at 700 K, 7.9 at 1000 K and 8.0 at 1300 K, and averages 7.3 from 300 to 1000 K. The modes and the stiffness are kept as at 0 K, so a real crystal's coefficient usually rises further when hot.", "At 300 K the coefficient is the mean Grüneisen parameter, 0.92, times the heat capacity, 2.93 J/(K cm³), over three times the bulk modulus, 159.1 GPa by Reuss's bound, all at the volume that zero-point motion gives at 0 K. The first two multiply to the thermal pressure coefficient, by which the pressure rises at fixed volume: 2.70 MPa/K.", "The lowest third of the modes, at 159 cm⁻¹ on average and with 75% of their kinetic energy on Ga, have a Grüneisen parameter of 0.43, and add 1.1 × 10⁻⁶/K to the mean coefficient. For the middle third (338 cm⁻¹, 64% on O) those are 1.22 and 2.7, and for the highest (619 cm⁻¹, 92% on O) 1.37 and 1.9.", "Zero-point motion changes the static crystal's volume by +0.77%, and warming to 300 K by a further +0.24%. That takes the bulk modulus from the static crystal's 163.6 GPa to 157.6. The heat capacity at 300 K is 18.8 J/(K·mol of atoms) at constant volume, and 18.9 at constant pressure."]}, "run_times": {"this_calculation": ["The learned potential PET-OMAD, relaxation (10 atoms): 10 s on 4 vCPUs (Intel Xeon).", "The learned potential PET-OMAD, relaxation, and quasi-harmonic phonons in supercells (10-atom unit cell): 77 s on 4 vCPUs (AMD EPYC).", "Together these used 5.8 vCPU-minutes."]}}